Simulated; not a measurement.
{"formula": "Sc2Pd2Al3", "space_group": "C2/m", "property": "Bader charges", "method": {"name": "r²SCAN, with Bader's analysis of the density", "program": "our DFT code", "known_error": "In our tests on over 100 crystals, our DFT code's and VASP's mean charges of an element differed by 0.01 e in the median, and by about 0.3 e at most, in perchlorates, where our DFT code's match a calculation with all the electrons."}, "notes": ["Sites are numbered by element in the order of the structure's list, and are given only where an element's atoms differ by 0.05 e or more.", "A Bader charge is not an oxidation state: in a salt it's usually smaller, and in an alloy it also counts how the atoms share the space.", "Our own script averages the atoms' charges, and gives any maximum of the density on a bond between two like atoms of a non-metal or metalloid to those atoms.", "Electrons between the atoms, as in an electride, count as an atom's unless the density has a maximum there."], "values": {"mean_charges_e": {"Sc": 1.56, "Pd": -2.85, "Al": 0.86}, "charges_of_unlike_sites_e": {"Al1": 1.06, "Al2": 0.76}, "mean_basin_volumes_Å3": {"Sc": 11.9, "Pd": 29.6, "Al": 13.1}}, "structure": {"cell": {"a": 9.578, "b": 4.216, "c": 6.565, "beta": 112.93}, "sites": [["Sc", "4i", 0.3527, 0, 0.2217], ["Pd", "4i", 0.3631, 0, 0.7871], ["Al", "2a", 0, 0, 0], ["Al", "4i", 0.1229, 0, 0.444]], "relaxed_in": "r²SCAN", "starting_structure": "a calculated one from the Alexandria database"}, "ground_state": {"method": "r²SCAN", "program": "our DFT code", "energy_above_hull_meV_per_atom": 46, "magnetic_order": "none"}, "run_times": {"this_property": ["Our DFT code, r²SCAN single point with Bader charges (7 atoms, 800 k-points): 9 s on 16 vCPUs (AMD EPYC)."]}}